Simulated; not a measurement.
{"formula": "MoCo2B4", "space_group": "Immm", "property": "relaxed structure and formation energy", "method": {"name": "r²SCAN", "program": "dft", "known_error": "On alloys and other crystals with few anions or none in our tests, it missed measured formation enthalpies by 0.05 eV per atom and volumes by 1.5% on average."}, "notes": ["A learned potential took the relaxation's first steps, and DFT finished it. No distortion of lower symmetry was looked for, except any that an order of spins or orbitals brings, so the crystal may be unstable against one.", "The hull is built from a list of measured and predicted phases of these elements, in the same method. Most of those were relaxed by a learned potential and then loosely by DFT, which in a few left the potential's cell as it was.", "In our tests the cohesive energies of 22 transition metals missed by 0.4 eV per atom on average, and a compound carries its elements' errors in proportion.", "The states at the Fermi level are averaged over about 0.1 eV.", "A label such as B1 counts that element's sites, in the structure's order.", "The formation energy is relative to bcc Mo, ferromagnetic fcc Co (lower in r²SCAN than its usual form) and α-rhombohedral B.", "Our list of phases has no other structure of this formula, so none was compared.", "r²SCAN puts the magnetic metals Cr, Fe and Co too low in energy beside many of their compounds, so one that has been made can seem unstable, most of all where that element is among its competing phases. In our tests, the formation energies of CoSb, Co₂P, Zr₂Co, HfCo₂, FeGe, FeSi and Cr₃Si lay about 0.1 to 0.2 eV per atom above measured ones, but those of Pt's alloys with Cr or Fe (CrPt₃, FePt, FePt₃ and Fe₃Pt) lay about as far below."], "values": {"formation_energy_eV_per_atom": -0.345, "energy_above_hull_meV_per_atom": 12, "cohesive_energy_eV_per_atom": 6.04, "band_gap_eV": 0.0, "states_at_fermi_level_per_eV_per_atom": 0.26, "unenhanced_sommerfeld_coefficient_mJ_per_K2_per_mol_of_atoms": 0.61, "density_g_per_cm3": 7.53, "volume_Å3_per_atom": 8.1, "magnetic_order": "none", "dimensions_of_bonding": 3, "is_polar": false, "nearest_neighbours_Å": {"B–B": 1.78, "Co–B": 2.0, "Mo–B": 2.33}, "neighbours": {"Mo": "12 B (8 at 2.33 and 4 at 2.42 Å), 4 Co at 2.74 Å and 4 Mo (2 at 3.01 and 2 at 3.04 Å)", "Co": "7 B (1 at 2.00, 2 at 2.05 and 4 at 2.18 Å), 4 Co at 2.67 Å and 2 Mo at 2.74 Å", "B1": "3 B (2 at 1.78 and 1 at 1.85 Å), 2 Co at 2.05 Å and 4 Mo at 2.33 Å", "B2": "2 B at 1.78 Å (115° apart), 5 Co (1 at 2.00 and 4 at 2.18 Å) and 2 Mo at 2.42 Å"}, "lowest_mixture_of_other_formulas": [{"formula": "CoB", "space_group": "Pnma", "share_of_atoms": 0.571, "formation_energy_eV_per_atom": -0.287, "structure_is_from": "the Materials Project"}, {"formula": "MoB2", "space_group": "R-3m", "share_of_atoms": 0.429, "formation_energy_eV_per_atom": -0.449, "structure_is_from": "the Materials Project"}], "energy_above_that_mixture_meV_per_atom": 12}, "measured": ["The measured isotropic Young's modulus is 420 GPa, at room temperature, by nanoindentation, on a polycrystal (Zhao et al., Materials, 2022).", "Measured: volume 8.34 Å³/atom (diffraction)."], "structure": {"cell": {"a": 3.013, "b": 3.044, "c": 12.366}, "sites": [["Mo", "2a", 0, 0, 0], ["Co", "4j", 0.5, 0, 0.1855], ["B", "4i", 0, 0, 0.425], ["B", "4j", 0.5, 0, 0.3477]], "relaxed_in": "r²SCAN", "before_relaxation": {"source": "a calculated one from the Materials Project", "space_group": "Immm", "cell": {"a": 3.015, "b": 3.043, "c": 12.381}, "sites": [["Mo", "2a", 0, 0, 0], ["Co", "4j", 0.5, 0, 0.1856], ["B", "4i", 0, 0, 0.4251], ["B", "4j", 0.5, 0, 0.3477]]}}, "notes_on_the_results": {"notes": ["The relaxed crystal is itself among the listed phases, one from the Materials Project, and the Materials Project or the COD lists a sample in its space group.", "No lower state came from starting with parallel or opposed spins.", "Its electrons could fill whole bands, but these overlap the next by at least 1.24 eV."]}, "run_times": {"relaxation_and_ground_state": ["r²SCAN single point, 9 runs: from 4 s (7 atoms, 512 k-points, light settings) to 35 s (7 atoms, 512 k-points, spin-polarised, light settings) on 4 vCPUs (AMD EPYC), summing to 2.8 min.", "r²SCAN single point, 3 runs (14 atoms, spin-polarised, light settings): from 22 s (256 k-points) to 31 s (288 k-points) on 16 vCPUs, summing to 81 s.", "r²SCAN relaxation (7 atoms, 675 k-points, 6 steps): 24 s on 4 vCPUs (AMD EPYC).", "r²SCAN single point with band energies (7 atoms, 800 k-points, bands at 623 k-points): 6 s on 16 vCPUs (AMD EPYC).", "Together these used 36 vCPU-minutes."]}}